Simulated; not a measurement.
{"formula": "K2AuH", "space_group": "Cmcm", "property": "band gap", "method": {"name": "HSE06, without phonons or spin–orbit coupling, but for the values that name the coupling", "program": "dft", "known_error": "In our tests on 27 semiconductors to which it gave under 1 eV, HSE06 missed the measured gap by 0.2 eV on average."}, "notes": ["HSE06's band edges were sought on its k-mesh, at points where the ground state's bands lie at or near their edges, and where its own levels pointed to a narrower gap. So a place that symmetry doesn't fix is usually taken from those bands, and is only rough.", "The change that spin–orbit coupling makes to the gap is from HSE06 made self-consistent with it.", "In our tests on 16 gaps under 4 eV, HSE06 with the coupling was 0.2 eV narrower than measured on average, and it can be 1 eV narrower in an ionic crystal.", "Coordinates of k are in the reciprocal axes of the conventional cell."], "values": {"band_gap_eV": 0.61, "gap_type": "direct", "valence_top_at": "near k = (0.51, 0, 0)", "conduction_bottom_at": "near k = (0.51, 0, 0)", "least_direct_gap_eV": 0.61, "band_gap_with_spin_orbit_eV": 0.67, "least_direct_gap_with_spin_orbit_eV": 0.67}, "structure": {"cell": {"a": 4.325, "b": 23.187, "c": 4.471}, "sites": [["K", "4c", 0, 0.0763, 0.25], ["K", "4c", 0, 0.3094, 0.25], ["Au", "4c", 0, 0.4618, 0.25], ["H", "4c", 0, 0.1931, 0.25]], "relaxed_in": "r²SCAN+rVV10", "starting_structure": "a calculated one from the Alexandria database"}, "ground_state": {"method": "r²SCAN+rVV10", "program": "dft", "energy_above_hull_meV_per_atom": 41, "band_gap_eV": 0.56, "band_gap_with_spin_orbit_eV": 0.61, "magnetic_order": "none"}, "run_times": {"this_property": ["HSE06 single point with band energies, 2 runs (8 atoms): 12 s (36 k-points, bands at 1 k-point) and 26 s (100 k-points, bands at 3 k-points) on 16 vCPUs (Intel Xeon).", "HSE06+SOC single point with band energies (8 atoms, 36 k-points, bands at 1 k-point): 68 s on 16 vCPUs (Intel Xeon).", "Together these used 28 vCPU-minutes."]}}